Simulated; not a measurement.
{"formula": "Sc4FePt3", "space_group": "P4/mmm", "property": "optical response and colour of a metal", "method": {"name": "r²SCAN", "program": "dft", "known_error": "In our tests on 21 metals, its reflectance near 633 nm missed the measured one by 4 percentage points in the median, but by 19 to 28 in copper, TiN and AuAl₂, and in an earlier test by 38 in VN."}, "notes": ["The spectrum is that of independent particles, without local fields or spin–orbit coupling. The free electrons' damping isn't calculated, but taken as 0.1 eV. The transitions between bands are smeared by 0.1 eV, and their lifetimes, which would smooth peaks and dips, are left out.", "A reflectance is a flat surface's at normal incidence, and the colour is that of its mirror reflection in daylight. They and ε are means over polarisations. The film is free-standing and has that mean ε, and the sunlight is AM1.5G. The sphere is far smaller than the wavelength, and a value for a range is a mean over photon energy.", "These are the figures of the magnetic order that is given, and can change much with that order. The plasma energy and colour can be far off if the moments are false.", "The lowest plasmon is taken as the first energy at which ε₁ rises through zero with an ε₂ under 2, or under 5 if that zero is sharp. The strongest peak of energy loss can lie far higher. Over 8 eV ε₁ often grazes zero, so the plasmon can be many eV wide, and another zero could have counted. Its energy hasn't been tested against measurement.", "The remaining notes are on the crystal's structure and ground state.", "r²SCAN puts the magnetic metals Cr, Fe and Co too low in energy beside many of their compounds, so one that has been made can seem unstable, most of all where that element is among its competing phases.", "r²SCAN can give a metal moments that are too large, or that the real one lacks, and can choose the wrong order."], "values": {"unscreened_plasma_energy_of_free_electrons_eV": 5.94, "least_unscreened_plasma_energy_over_polarisations_eV": 4.76, "polarisation_of_plasmon_and_onset": "across c", "lowest_plasmon_eV": 12.53, "interband_onset_eV": null, "reflectance_percent": {"450 nm": 38, "550 nm": 54, "633 nm": 60, "650 nm": 61}, "permittivity_at_633_nm": {"ε1": -6.7, "ε2": 12}, "interband_ε2": {"0.5 eV": 25, "0.75 eV": 16, "1 eV": 21, "1.25 eV": 22, "1.5 eV": 16, "2 eV": 11, "3 eV": 5.8, "5 eV": 15}, "plasmonic_quality_−ε1/ε2_at_633_nm": 0.55, "colour_CIELAB": {"L*": 78, "a*": -1, "b*": 17, "C*": 17}, "sunlight_absorbed_by_an_opaque_piece_percent": 38, "daylight_through_a_10_nm_film_percent": 39, "width_of_hyperbolic_range_eV": 0.0, "absorption_of_a_small_sphere_in_water_um2_per_um3": {"400 to 700 nm": 28, "700 to 1350 nm": 5.6}, "mean_interband_ε2_from_800_to_2500_nm": 19}, "structure": {"cell": {"a": 3.292, "c": 12.83}, "sites": [["Sc", "2g", 0, 0, 0.1213], ["Sc", "2g", 0, 0, 0.3734], ["Fe", "1c", 0.5, 0.5, 0], ["Pt", "1d", 0.5, 0.5, 0.5], ["Pt", "2h", 0.5, 0.5, 0.2514]], "relaxed_in": "r²SCAN", "starting_structure": "a guess, made by putting other elements into a known structure and scaling its cell"}, "ground_state": {"method": "r²SCAN", "program": "dft", "energy_above_hull_meV_per_atom": 78, "magnetic_order": "ferromagnetic"}, "notes_on_the_results": {"notes": ["The free electrons' plasma energy is 5.94 eV (6.4 across c and 4.8 along c). The plasmon is given for light polarised across c, where the crystal conducts best. That polarisation's ε₁ first rises through zero at 2.75 eV, but with an ε₂ of 6.1 that is too damped to count as a plasmon. The lowest zero that is sharp, or has little loss, is the plasmon at 12.53 eV.", "Up to 8 eV, the mean ε₂ of the transitions between bands has local peaks of 24 at 1.1 eV and 15 at 5.0 eV. For light polarised across c, the ε₂ of the transitions between bands is already over 1 at 0.3 eV, the lowest energy that is looked at, so no onset is given. A clear window, in which it stays under 1 just above the plasmon, is looked for only where the plasmon lies under 5 eV.", "Between 0.5 and 5 eV, a small sphere of it in water absorbs with its most prominent peak at 2.80 eV, where its cross-section for each volume is 36 μm² per μm³ and ε is −1.9 + 7.5i for the polarisation that absorbs most. The sphere's plasmon needs ε₁ near −3.5 and a small ε₂.", "From 2.75 eV to 2.98 eV, ε₁ is negative for one polarisation and positive for another, and that is the widest of several such stretches. But to count as hyperbolic it has to be larger in size than ε₂ in both, and no such range is 0.05 eV wide. Within that stretch it comes nearest at 2.88 eV, where ε is 0.88 + 5.7i across c and −1.0 + 7.0i along c."]}, "run_times": {"this_property": ["r²SCAN single point with independent-particle optics (8 atoms, 968 k-points, 484-point k-mesh for the optics, 144 bands, k·p interpolation between the k-points, spin-polarised): 60 s on 16 vCPUs (AMD EPYC)."]}}